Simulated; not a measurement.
{"material": "amorphous Tm₀.₆Al₀.₄O₁.₅ on GaN", "family": "amorphous insulators on GaN and silicon carbide", "design": {"channel": "GaN", "host": "Tm", "guest": "Al", "share": 0.4, "nitrogen": 0}, "what": "one periodic stack of amorphous Tm₀.₆Al₀.₄O₁.₅ and GaN(0001), with two interfaces", "formula": "Al18Ga120Tm26H18N120O75", "method": "Quenched from the melt with the learned potential PET-MAD, and partly relaxed in r²SCAN (our DFT code) with the channel's inner planes held. The barriers use this stack's line-up, HSE06 edges for the channel, and dielectric-dependent PBE0 edges for the vibrating glass. The channel is two mirrored halves, whose backs are capped with hydrogen and face each other across a gap.", "check_against_measurements": {"summary": "Barriers for holes were compared with 18 photoemission values from three groups, mostly of simple oxides on GaN. A change of insulator within one group's values was 0.63 eV off, against 1.03 eV for predicting no change, but among the metal oxides alone it was hardly better than predicting no change. Barriers for electrons failed the same check (1.6 eV off, no better than no change), and oxynitrides, the interface's own dipole and the other properties are unchecked.", "properties": {"barrier for holes": {"bar": "missed, with an error in a change of 0.63 eV, where 0.5 was allowed and predicting no change gives 1.03", "least_change_taken_as_resolved": "0.65 eV"}}, "failed": {"barrier for electrons": "an error in a change of 1.63 eV, against a bar of 0.50 and 1.60 for predicting no change"}}, "known_limit": "Against 12 measured cases on GaN and SiC, ten of this method's conduction edges were within about 0.8 eV, as often high as low. MgO's was about 3 eV too low, and that of an oxide of Al and Ti 1.5 eV too high. So a change in the barrier for electrons between insulators was no better than predicting none. Where our DFT code holds a lanthanide's 4f shell in the core, it uses pslibrary's PAW files with an added f projector. That projector was set by agreement with VASP, so a repeat in VASP isn't wholly independent.", "caveats": ["The learned potential treated Tm as Lu. DFT has Tm with its 4f shell in the core, so the edges leave out any 4f levels.", "By our own rule, a cell is partly crystallised if its cations' strongest Bragg peak is over half a perfect crystal's. Glassy ones have 0.15 to 0.4 of it, and some lie between.", "The hybrid's gaps of these glasses can miss those of real films by about 2 eV either way. Silica's is 9.9 eV against a measured 8.9 (Afanas'ev and Stesmans, 2000), and MgO's barriers on GaN are 2.3 eV for holes and 0.1 for electrons, against a measured 1.2 and 2.8 (Supardan and colleagues, 2019)."], "quench_ps": 13.8, "partly_crystallised": false, "strongest_bragg_peak_of_the_cations": 0.281, "barriers_ev": {"electrons": 1.656, "holes": 1.465}, "r2scan_gap_at_one_k_point_ev": 2.33, "largest_force_left_ev_angstrom": 0.045, "structure_from_learned_potential": {"lattice_angstrom": [[9.567, 5.524, 0.0], [-9.567, 5.524, 0.0], [0.0, 0.0, 44.282]], "sites_fractional": [["Ga", 0.0034, 0.5058, 0.6323], ["Ga", 0.1704, 0.8378, 0.6337], ["Ga", 0.9952, 0.9963, 0.6372], ["Ga", 0.1708, 0.3353, 0.6341], ["Ga", 0.336, 0.6666, 0.634], ["Ga", 0.3269, 0.1615, 0.6314], ["Ga", 0.5004, 0.5017, 0.632], ["Ga", 0.664, 0.8364, 0.6315], ["Ga", 0.4994, 0.0045, 0.6338], ["Ga", 0.6682, 0.3334, 0.6322], ["Ga", 0.8303, 0.6699, 0.6343], ["Ga", 0.8349, 0.1687, 0.6322], ["N", 0.1703, 0.6708, 0.6193], ["N", 0.3322, 0.0004, 0.6175], ["N", 0.1595, 0.1635, 0.6199], ["N", 0.3342, 0.5, 0.6185], ["N", 0.4972, 0.8359, 0.6189], ["N", 0.4971, 0.3317, 0.6194], ["N", 0.6662, 0.6683, 0.6186], ["N", 0.8349, 0.0006, 0.619], ["N", 0.6688, 0.1684, 0.6184], ["N", 0.8351, 0.5052, 0.6193], ["N", 0.9996, 0.8335, 0.6207], ["N", 0.0043, 0.3382, 0.6195], ["Ga", 0.1677, 0.6677, 0.5751], ["Ga", 0.3333, 0.9996, 0.5743], ["Ga", 0.1647, 0.1657, 0.5754], ["Ga", 0.3331, 0.5, 0.5747], ["Ga", 0.4991, 0.8337, 0.5749], ["Ga", 0.4995, 0.3329, 0.5748], ["Ga", 0.667, 0.6668, 0.5745], ["Ga", 0.8345, 0.0001, 0.575], ["Ga", 0.6667, 0.1664, 0.5746], ["Ga", 0.8338, 0.5012, 0.5749], ["Ga", 0.0002, 0.8339, 0.5758], ["Ga", 0.001, 0.3341, 0.5751], ["N", 0.0, 0.5, 0.5605], ["N", 0.1667, 0.8333, 0.5605], ["N", 0.0, 0.0, 0.5605], ["N", 0.1667, 0.3333, 0.5605], ["N", 0.3333, 0.6667, 0.5605], ["N", 0.3333, 0.1667, 0.5605], ["N", 0.5, 0.5, 0.5605], ["N", 0.6667, 0.8333, 0.5605], ["N", 0.5, 0.0, 0.5605], ["N", 0.6667, 0.3333, 0.5605], ["N", 0.8333, 0.6667, 0.5605], ["N", 0.8333, 0.1667, 0.5605], ["Ga", 0.0, 0.5, 0.5163], ["Ga", 0.1667, 0.8333, 0.5163], ["Ga", 0.0, 0.0, 0.5163], ["Ga", 0.1667, 0.3333, 0.5163], ["Ga", 0.3333, 0.6667, 0.5163], ["Ga", 0.3333, 0.1667, 0.5163], ["Ga", 0.5, 0.5, 0.5163], ["Ga", 0.6667, 0.8333, 0.5163], ["Ga", 0.5, 0.0, 0.5163], ["Ga", 0.6667, 0.3333, 0.5163], ["Ga", 0.8333, 0.6667, 0.5163], ["Ga", 0.8333, 0.1667, 0.5163], ["N", 0.1667, 0.6667, 0.5019], ["N", 0.3333, 1.0, 0.5019], ["N", 0.1667, 0.1667, 0.5019], ["N", 0.3333, 0.5, 0.5019], ["N", 0.5, 0.8333, 0.5019], ["N", 0.5, 0.3333, 0.5019], ["N", 0.6667, 0.6667, 0.5019], ["N", 0.8333, 1.0, 0.5019], ["N", 0.6667, 0.1667, 0.5019], ["N", 0.8333, 0.5, 0.5019], ["N", 0.0, 0.8333, 0.5019], ["N", 1.0, 0.3333, 0.5019], ["Ga", 0.1667, 0.6667, 0.4577], ["Ga", 0.3333, 1.0, 0.4577], ["Ga", 0.1667, 0.1667, 0.4577], ["Ga", 0.3333, 0.5, 0.4577], ["Ga", 0.5, 0.8333, 0.4577], ["Ga", 0.5, 0.3333, 0.4577], ["Ga", 0.6667, 0.6667, 0.4577], ["Ga", 0.8333, 1.0, 0.4577], ["Ga", 0.6667, 0.1667, 0.4577], ["Ga", 0.8333, 0.5, 0.4577], ["Ga", 0.0, 0.8333, 0.4577], ["Ga", 1.0, 0.3333, 0.4577], ["N", 0.0, 0.5, 0.4432], ["N", 0.1667, 0.8333, 0.4432], ["N", 0.0, 0.0, 0.4432], ["N", 0.1667, 0.3333, 0.4432], ["N", 0.3333, 0.6667, 0.4432], ["N", 0.3333, 0.1667, 0.4432], ["N", 0.5, 0.5, 0.4432], ["N", 0.6667, 0.8333, 0.4432], ["N", 0.5, 0.0, 0.4432], ["N", 0.6667, 0.3333, 0.4432], ["N", 0.8333, 0.6667, 0.4432], ["N", 0.8333, 0.1667, 0.4432], ["Ga", 0.0, 0.5, 0.399], ["Ga", 0.1667, 0.8333, 0.399], ["Ga", 0.0, 0.0, 0.399], ["Ga", 0.1667, 0.3333, 0.399], ["Ga", 0.3333, 0.6667, 0.399], ["Ga", 0.3333, 0.1667, 0.399], ["Ga", 0.5, 0.5, 0.399], ["Ga", 0.6667, 0.8333, 0.399], ["Ga", 0.5, 0.0, 0.399], ["Ga", 0.6667, 0.3333, 0.399], ["Ga", 0.8333, 0.6667, 0.399], ["Ga", 0.8333, 0.1667, 0.399], ["N", 0.1667, 0.6667, 0.3846], ["N", 0.3333, 1.0, 0.3846], ["N", 0.1667, 0.1667, 0.3846], ["N", 0.3333, 0.5, 0.3846], ["N", 0.5, 0.8333, 0.3846], ["N", 0.5, 0.3333, 0.3846], ["N", 0.6667, 0.6667, 0.3846], ["N", 0.8333, 1.0, 0.3846], ["N", 0.6667, 0.1667, 0.3846], ["N", 0.8333, 0.5, 0.3846], ["N", 0.0, 0.8333, 0.3846], ["N", 1.0, 0.3333, 0.3846], ["H", 0.3333, 1.0, 0.3615], ["H", 0.1667, 0.1667, 0.3615], ["H", 0.3333, 0.5, 0.3615], ["H", 0.5, 0.8333, 0.3615], ["H", 0.6667, 0.6667, 0.3615], ["H", 0.6667, 0.1667, 0.3615], ["H", 0.8333, 0.5, 0.3615], ["H", 0.0, 0.8333, 0.3615], ["H", 1.0, 0.3333, 0.3615], ["Ga", 0.9977, 0.5044, 0.0001], ["Ga", 0.1673, 0.8368, 0.997], ["Ga", 0.002, 0.0054, 0.9999], ["Ga", 0.1671, 0.3348, 0.9998], ["Ga", 0.3335, 0.6648, 0.0001], ["Ga", 0.3297, 0.1678, 0.9982], ["Ga", 0.5001, 0.4992, 0.9999], ["Ga", 0.6661, 0.8303, 0.0025], ["Ga", 0.5016, 0.9955, 0.0005], ["Ga", 0.6624, 0.328, 0.9985], ["Ga", 0.8306, 0.6679, 0.0025], ["Ga", 0.8305, 0.1671, 0.0014], ["N", 0.1682, 0.6711, 0.0131], ["N", 0.3344, 0.0014, 0.0122], ["N", 0.1679, 0.1698, 0.0149], ["N", 0.3332, 0.4992, 0.0146], ["N", 0.4983, 0.8298, 0.0155], ["N", 0.4975, 0.3309, 0.0133], ["N", 0.6627, 0.6638, 0.0162], ["N", 0.8323, 0.0001, 0.0147], ["N", 0.6636, 0.1651, 0.0152], ["N", 0.8272, 0.4965, 0.0144], ["N", 0.0029, 0.8375, 0.0139], ["N", 0.9998, 0.3359, 0.0137], ["Ga", 0.1672, 0.6679, 0.058], ["Ga", 0.3332, 0.0003, 0.0576], ["Ga", 0.1673, 0.1674, 0.0587], ["Ga", 0.3336, 0.4999, 0.0586], ["Ga", 0.4996, 0.8328, 0.0592], ["Ga", 0.4998, 0.3328, 0.058], ["Ga", 0.6657, 0.6658, 0.0596], ["Ga", 0.8337, 0.0001, 0.0589], ["Ga", 0.6661, 0.1668, 0.0589], ["Ga", 0.832, 0.4986, 0.0586], ["Ga", 0.0014, 0.8346, 0.0583], ["Ga", 0.0005, 0.3339, 0.0584], ["N", 0.0, 0.5, 0.0731], ["N", 0.1667, 0.8333, 0.0731], ["N", 0.0, 0.0, 0.0731], ["N", 0.1667, 0.3333, 0.0731], ["N", 0.3333, 0.6667, 0.0731], ["N", 0.3333, 0.1667, 0.0731], ["N", 0.5, 0.5, 0.0731], ["N", 0.6667, 0.8333, 0.0731], ["N", 0.5, 0.0, 0.0731], ["N", 0.6667, 0.3333, 0.0731], ["N", 0.8333, 0.6667, 0.0731], ["N", 0.8333, 0.1667, 0.0731], ["Ga", 0.0, 0.5, 0.1173], ["Ga", 0.1667, 0.8333, 0.1173], ["Ga", 0.0, 0.0, 0.1173], ["Ga", 0.1667, 0.3333, 0.1173], ["Ga", 0.3333, 0.6667, 0.1173], ["Ga", 0.3333, 0.1667, 0.1173], ["Ga", 0.5, 0.5, 0.1173], ["Ga", 0.6667, 0.8333, 0.1173], ["Ga", 0.5, 0.0, 0.1173], ["Ga", 0.6667, 0.3333, 0.1173], ["Ga", 0.8333, 0.6667, 0.1173], ["Ga", 0.8333, 0.1667, 0.1173], ["N", 0.1667, 0.6667, 0.1318], ["N", 0.3333, 1.0, 0.1318], ["N", 0.1667, 0.1667, 0.1318], ["N", 0.3333, 0.5, 0.1318], ["N", 0.5, 0.8333, 0.1318], ["N", 0.5, 0.3333, 0.1318], ["N", 0.6667, 0.6667, 0.1318], ["N", 0.8333, 1.0, 0.1318], ["N", 0.6667, 0.1667, 0.1318], ["N", 0.8333, 0.5, 0.1318], ["N", 0.0, 0.8333, 0.1318], ["N", 1.0, 0.3333, 0.1318], ["Ga", 0.1667, 0.6667, 0.176], ["Ga", 0.3333, 1.0, 0.176], ["Ga", 0.1667, 0.1667, 0.176], ["Ga", 0.3333, 0.5, 0.176], ["Ga", 0.5, 0.8333, 0.176], ["Ga", 0.5, 0.3333, 0.176], ["Ga", 0.6667, 0.6667, 0.176], ["Ga", 0.8333, 1.0, 0.176], ["Ga", 0.6667, 0.1667, 0.176], ["Ga", 0.8333, 0.5, 0.176], ["Ga", 0.0, 0.8333, 0.176], ["Ga", 1.0, 0.3333, 0.176], ["N", 0.0, 0.5, 0.1904], ["N", 0.1667, 0.8333, 0.1904], ["N", 0.0, 0.0, 0.1904], ["N", 0.1667, 0.3333, 0.1904], ["N", 0.3333, 0.6667, 0.1904], ["N", 0.3333, 0.1667, 0.1904], ["N", 0.5, 0.5, 0.1904], ["N", 0.6667, 0.8333, 0.1904], ["N", 0.5, 0.0, 0.1904], ["N", 0.6667, 0.3333, 0.1904], ["N", 0.8333, 0.6667, 0.1904], ["N", 0.8333, 0.1667, 0.1904], ["Ga", 0.0, 0.5, 0.2346], ["Ga", 0.1667, 0.8333, 0.2346], ["Ga", 0.0, 0.0, 0.2346], ["Ga", 0.1667, 0.3333, 0.2346], ["Ga", 0.3333, 0.6667, 0.2346], ["Ga", 0.3333, 0.1667, 0.2346], ["Ga", 0.5, 0.5, 0.2346], ["Ga", 0.6667, 0.8333, 0.2346], ["Ga", 0.5, 0.0, 0.2346], ["Ga", 0.6667, 0.3333, 0.2346], ["Ga", 0.8333, 0.6667, 0.2346], ["Ga", 0.8333, 0.1667, 0.2346], ["N", 0.1667, 0.6667, 0.2491], ["N", 0.3333, 1.0, 0.2491], ["N", 0.1667, 0.1667, 0.2491], ["N", 0.3333, 0.5, 0.2491], ["N", 0.5, 0.8333, 0.2491], ["N", 0.5, 0.3333, 0.2491], ["N", 0.6667, 0.6667, 0.2491], ["N", 0.8333, 1.0, 0.2491], ["N", 0.6667, 0.1667, 0.2491], ["N", 0.8333, 0.5, 0.2491], ["N", 0.0, 0.8333, 0.2491], ["N", 1.0, 0.3333, 0.2491], ["H", 0.3333, 1.0, 0.2721], ["H", 0.1667, 0.1667, 0.2721], ["H", 0.3333, 0.5, 0.2721], ["H", 0.5, 0.8333, 0.2721], ["H", 0.6667, 0.6667, 0.2721], ["H", 0.6667, 0.1667, 0.2721], ["H", 0.8333, 0.5, 0.2721], ["H", 0.0, 0.8333, 0.2721], ["H", 1.0, 0.3333, 0.2721], ["O", 0.6386, 0.9234, 0.7581], ["Al", 0.3479, 0.507, 0.6995], ["O", 0.752, 0.2563, 0.7787], ["Al", 0.1528, 0.6088, 0.8892], ["O", 0.0093, 0.1921, 0.9107], ["O", 0.377, 0.1288, 0.7259], ["O", 0.5802, 0.3398, 0.8733], ["O", 0.7076, 0.6528, 0.8535], ["O", 0.9848, 0.6903, 0.7262], ["O", 0.1827, 0.3531, 0.9575], ["O", 0.2037, 0.5098, 0.7238], ["O", 0.0826, 0.3066, 0.7901], ["O", 0.7997, 0.7009, 0.7813], ["O", 0.3633, 0.0633, 0.8511], ["Tm", 0.6333, 0.7844, 0.8757], ["O", 0.163, 0.8521, 0.954], ["O", 0.3462, 0.8204, 0.8348], ["Tm", 0.1609, 0.1467, 0.7089], ["O", 0.9847, 0.9775, 0.6798], ["Al", 0.515, 0.9735, 0.7441], ["O", 0.1325, 0.0254, 0.9095], ["O", 0.246, 0.7918, 0.8901], ["O", 0.3481, 0.3206, 0.84], ["O", 0.845, 0.9559, 0.8669], ["O", 0.4005, 0.5966, 0.8477], ["Tm", 0.8376, 0.1474, 0.867], ["Al", 0.7402, 0.3383, 0.8119], ["O", 0.4638, 0.492, 0.7792], ["O", 0.1011, 0.8208, 0.7989], ["Tm", 0.2609, 0.491, 0.7681], ["O", 0.6575, 0.8321, 0.6729], ["O", 0.1945, 0.8525, 0.6756], ["Al", 0.2837, 0.6469, 0.824], ["Tm", 0.2416, 0.9643, 0.7639], ["O", 0.4403, 0.0886, 0.9174], ["O", 0.3879, 0.6887, 0.7885], ["Tm", 0.7948, 0.5332, 0.8716], ["O", 0.7146, 0.5398, 0.9155], ["O", 0.0622, 0.9743, 0.8464], ["Al", 0.3456, 0.0027, 0.6938], ["O", 0.8399, 0.5184, 0.819], ["O", 0.5065, 0.5137, 0.675], ["O", 0.5288, 0.9716, 0.9594], ["O", 0.5178, 0.6512, 0.9154], ["Tm", 0.7684, 0.0029, 0.704], ["O", 0.8544, 0.1719, 0.6733], ["Tm", 0.5184, 0.3368, 0.9227], ["Al", 0.0394, 0.3955, 0.824], ["Al", 0.6789, 0.6641, 0.937], ["O", 0.3489, 0.88, 0.7246], ["O", 0.0097, 0.5194, 0.6751], ["Al", 0.6459, 0.6894, 0.6935], ["O", 0.989, 0.5226, 0.9591], ["O", 0.5059, 0.6381, 0.721], ["O", 0.9184, 0.0254, 0.7991], ["O", 0.3652, 0.6626, 0.9585], ["O", 0.5061, 0.501, 0.9575], ["O", 0.0106, 0.0571, 0.9599], ["Al", 0.9483, 0.8314, 0.7094], ["O", 0.808, 0.6777, 0.678], ["Tm", 0.4894, 0.3169, 0.696], ["O", 0.9717, 0.5194, 0.8993], ["Tm", 0.9757, 0.3587, 0.9307], ["Tm", 0.8335, 0.0092, 0.9341], ["O", 0.6664, 0.8186, 0.9599], ["Tm", 0.8384, 0.5135, 0.6999], ["Tm", 0.6278, 0.7208, 0.7628], ["O", 0.8544, 0.2965, 0.8325], ["O", 0.2583, 0.1471, 0.7829], ["O", 0.1914, 0.3415, 0.6766], ["O", 0.7546, 0.1965, 0.9068], ["O", 0.0899, 0.9569, 0.7317], ["Tm", 0.0115, 0.3398, 0.6992], ["Al", 0.7197, 0.2765, 0.741], ["O", 0.8107, 0.1715, 0.9596], ["Tm", 0.4572, 0.9681, 0.8793], ["Al", 0.2617, 0.0105, 0.9326], ["Tm", 0.5311, 0.5384, 0.825], ["O", 0.7797, 0.8067, 0.7219], ["O", 0.9683, 0.158, 0.7279], ["Al", 0.4556, 0.2427, 0.8454], ["O", 0.4921, 0.0298, 0.6736], ["O", 0.6391, 0.3792, 0.7347], ["Al", 0.3478, 0.5056, 0.9369], ["O", 0.6369, 0.7763, 0.8133], ["O", 0.6289, 0.0006, 0.8494], ["Tm", 0.9485, 0.6371, 0.7796], ["O", 0.1262, 0.5472, 0.7984], ["O", 0.8134, 0.8212, 0.9126], ["O", 0.3409, 0.3551, 0.7243], ["O", 0.0659, 0.2741, 0.8484], ["Tm", 0.2533, 0.4048, 0.8726], ["O", 0.587, 0.9096, 0.9082], ["O", 0.6563, 0.113, 0.7245], ["Tm", 0.1284, 0.1552, 0.818], ["Tm", 0.1733, 0.862, 0.847], ["Tm", 0.5317, 0.902, 0.8071], ["Al", 0.9748, 0.9153, 0.8851], ["Tm", 0.9652, 0.6755, 0.9322], ["O", 0.8899, 0.389, 0.7289], ["Tm", 0.8524, 0.8332, 0.8211], ["O", 0.5633, 0.3077, 0.8114], ["O", 0.3201, 0.3426, 0.9128], ["O", 0.4528, 0.0075, 0.7774], ["Tm", 0.4511, 0.3016, 0.7663], ["Tm", 0.1952, 0.6884, 0.7024], ["O", 0.9797, 0.7541, 0.8798], ["Al", 0.1547, 0.1897, 0.9344], ["O", 0.3116, 0.1425, 0.6736], ["O", 0.2111, 0.5108, 0.9101], ["O", 0.8203, 0.6845, 0.9621], ["O", 0.6286, 0.281, 0.9572], ["Al", 0.5144, 0.8072, 0.9415], ["O", 0.324, 0.636, 0.675], ["O", 0.2977, 0.1615, 0.9557], ["Al", 0.6367, 0.1386, 0.9397], ["O", 0.6737, 0.3596, 0.673], ["O", 0.146, 0.5396, 0.8524], ["Tm", 0.8857, 0.1546, 0.7717]]}, "structure_after_r2scan": {"lattice_angstrom": [[9.567, 5.524, 0.0], [-9.567, 5.524, 0.0], [0.0, 0.0, 44.282]], "sites_fractional": [["Ga", 0.0031, 0.5048, 0.6326], ["Ga", 0.1709, 0.8373, 0.6339], ["Ga", 0.995, 0.9955, 0.6374], ["Ga", 0.1714, 0.3348, 0.6342], ["Ga", 0.336, 0.6659, 0.6342], ["Ga", 0.3263, 0.1603, 0.6317], ["Ga", 0.5005, 0.5013, 0.632], ["Ga", 0.664, 0.8357, 0.6318], ["Ga", 0.4997, 0.0046, 0.634], ["Ga", 0.6681, 0.333, 0.6321], ["Ga", 0.8306, 0.6692, 0.6345], ["Ga", 0.835, 0.1675, 0.6326], ["N", 0.1702, 0.67, 0.6195], ["N", 0.3322, 0.9999, 0.6175], ["N", 0.1594, 0.1628, 0.62], ["N", 0.3345, 0.4997, 0.6184], ["N", 0.4975, 0.8356, 0.6191], ["N", 0.4967, 0.3311, 0.6194], ["N", 0.6666, 0.6679, 0.6187], ["N", 0.8348, 0.9996, 0.6192], ["N", 0.6694, 0.1681, 0.6185], ["N", 0.8353, 0.5049, 0.6193], ["N", 0.9999, 0.8331, 0.6208], ["N", 0.0044, 0.3374, 0.6197], ["Ga", 0.1677, 0.6677, 0.5753], ["Ga", 0.3334, 0.9996, 0.5744], ["Ga", 0.1646, 0.1657, 0.5756], ["Ga", 0.3331, 0.5, 0.5748], ["Ga", 0.4991, 0.8338, 0.5752], ["Ga", 0.4993, 0.3328, 0.5749], ["Ga", 0.6671, 0.6669, 0.5747], ["Ga", 0.8345, 0.0001, 0.5752], ["Ga", 0.6667, 0.1663, 0.5748], ["Ga", 0.834, 0.5014, 0.575], ["Ga", 0.0002, 0.8339, 0.576], ["Ga", 0.001, 0.334, 0.5753], ["N", 0.0, 0.5, 0.5605], ["N", 0.1667, 0.8333, 0.5605], ["N", 0.0, 0.0, 0.5605], ["N", 0.1667, 0.3333, 0.5605], ["N", 0.3333, 0.6667, 0.5605], ["N", 0.3333, 0.1667, 0.5605], ["N", 0.5, 0.5, 0.5605], ["N", 0.6667, 0.8333, 0.5605], ["N", 0.5, 0.0, 0.5605], ["N", 0.6667, 0.3333, 0.5605], ["N", 0.8333, 0.6667, 0.5605], ["N", 0.8333, 0.1667, 0.5605], ["Ga", 0.0, 0.5, 0.5163], ["Ga", 0.1667, 0.8333, 0.5163], ["Ga", 0.0, 0.0, 0.5163], ["Ga", 0.1667, 0.3333, 0.5163], ["Ga", 0.3333, 0.6667, 0.5163], ["Ga", 0.3333, 0.1667, 0.5163], ["Ga", 0.5, 0.5, 0.5163], ["Ga", 0.6667, 0.8333, 0.5163], ["Ga", 0.5, 0.0, 0.5163], ["Ga", 0.6667, 0.3333, 0.5163], ["Ga", 0.8333, 0.6667, 0.5163], ["Ga", 0.8333, 0.1667, 0.5163], ["N", 0.1667, 0.6667, 0.5019], ["N", 0.3333, 1.0, 0.5019], ["N", 0.1667, 0.1667, 0.5019], ["N", 0.3333, 0.5, 0.5019], ["N", 0.5, 0.8333, 0.5019], ["N", 0.5, 0.3333, 0.5019], ["N", 0.6667, 0.6667, 0.5019], ["N", 0.8333, 1.0, 0.5019], ["N", 0.6667, 0.1667, 0.5019], ["N", 0.8333, 0.5, 0.5019], ["N", 0.0, 0.8333, 0.5019], ["N", 1.0, 0.3333, 0.5019], ["Ga", 0.1667, 0.6667, 0.4577], ["Ga", 0.3333, 1.0, 0.4577], ["Ga", 0.1667, 0.1667, 0.4577], ["Ga", 0.3333, 0.5, 0.4577], ["Ga", 0.5, 0.8333, 0.4577], ["Ga", 0.5, 0.3333, 0.4577], ["Ga", 0.6667, 0.6667, 0.4577], ["Ga", 0.8333, 1.0, 0.4577], ["Ga", 0.6667, 0.1667, 0.4577], ["Ga", 0.8333, 0.5, 0.4577], ["Ga", 0.0, 0.8333, 0.4577], ["Ga", 1.0, 0.3333, 0.4577], ["N", 0.0, 0.5, 0.4432], ["N", 0.1667, 0.8333, 0.4432], ["N", 0.0, 0.0, 0.4432], ["N", 0.1667, 0.3333, 0.4432], ["N", 0.3333, 0.6667, 0.4432], ["N", 0.3333, 0.1667, 0.4432], ["N", 0.5, 0.5, 0.4432], ["N", 0.6667, 0.8333, 0.4432], ["N", 0.5, 0.0, 0.4432], ["N", 0.6667, 0.3333, 0.4432], ["N", 0.8333, 0.6667, 0.4432], ["N", 0.8333, 0.1667, 0.4432], ["Ga", 0.0, 0.5, 0.399], ["Ga", 0.1667, 0.8333, 0.399], ["Ga", 0.0, 0.0, 0.399], ["Ga", 0.1667, 0.3333, 0.399], ["Ga", 0.3333, 0.6667, 0.399], ["Ga", 0.3333, 0.1667, 0.399], ["Ga", 0.5, 0.5, 0.399], ["Ga", 0.6667, 0.8333, 0.399], ["Ga", 0.5, 0.0, 0.399], ["Ga", 0.6667, 0.3333, 0.399], ["Ga", 0.8333, 0.6667, 0.399], ["Ga", 0.8333, 0.1667, 0.399], ["N", 0.1667, 0.6667, 0.3846], ["N", 0.3333, 1.0, 0.3846], ["N", 0.1667, 0.1667, 0.3846], ["N", 0.3333, 0.5, 0.3846], ["N", 0.5, 0.8333, 0.3846], ["N", 0.5, 0.3333, 0.3846], ["N", 0.6667, 0.6667, 0.3846], ["N", 0.8333, 1.0, 0.3846], ["N", 0.6667, 0.1667, 0.3846], ["N", 0.8333, 0.5, 0.3846], ["N", 0.0, 0.8333, 0.3846], ["N", 1.0, 0.3333, 0.3846], ["H", 0.3333, 1.0, 0.3615], ["H", 0.1667, 0.1667, 0.3615], ["H", 0.3333, 0.5, 0.3615], ["H", 0.5, 0.8333, 0.3615], ["H", 0.6667, 0.6667, 0.3615], ["H", 0.6667, 0.1667, 0.3615], ["H", 0.8333, 0.5, 0.3615], ["H", 0.0, 0.8333, 0.3615], ["H", 1.0, 0.3333, 0.3615], ["Ga", 0.9984, 0.5039, 0.0001], ["Ga", 0.1687, 0.8365, 0.9972], ["Ga", 0.0033, 0.0051, 0.0], ["Ga", 0.1682, 0.3342, 0.9999], ["Ga", 0.3347, 0.6643, 0.0002], ["Ga", 0.3308, 0.1671, 0.9983], ["Ga", 0.5013, 0.4986, 0.9999], ["Ga", 0.667, 0.8294, 0.0025], ["Ga", 0.5032, 0.9949, 0.0005], ["Ga", 0.6632, 0.3269, 0.9985], ["Ga", 0.8316, 0.6672, 0.0026], ["Ga", 0.8313, 0.1667, 0.0012], ["N", 0.1693, 0.6706, 0.0133], ["N", 0.336, 0.0012, 0.0124], ["N", 0.1693, 0.1695, 0.0151], ["N", 0.3345, 0.4988, 0.0147], ["N", 0.4995, 0.8292, 0.0157], ["N", 0.4986, 0.3303, 0.0135], ["N", 0.6637, 0.6632, 0.0162], ["N", 0.8333, 0.9997, 0.0147], ["N", 0.6648, 0.1645, 0.0153], ["N", 0.8281, 0.4959, 0.0145], ["N", 0.004, 0.837, 0.014], ["N", 0.0008, 0.3356, 0.0137], ["Ga", 0.1674, 0.6679, 0.0579], ["Ga", 0.3334, 0.0003, 0.0576], ["Ga", 0.1675, 0.1674, 0.0586], ["Ga", 0.3337, 0.4998, 0.0585], ["Ga", 0.4997, 0.8327, 0.0591], ["Ga", 0.4998, 0.3327, 0.0579], ["Ga", 0.6657, 0.6657, 0.0595], ["Ga", 0.8337, 0.0002, 0.0588], ["Ga", 0.6662, 0.1667, 0.0588], ["Ga", 0.832, 0.4985, 0.0585], ["Ga", 0.0015, 0.8346, 0.0582], ["Ga", 0.0006, 0.3339, 0.0582], ["N", 0.0, 0.5, 0.0731], ["N", 0.1667, 0.8333, 0.0731], ["N", 0.0, 0.0, 0.0731], ["N", 0.1667, 0.3333, 0.0731], ["N", 0.3333, 0.6667, 0.0731], ["N", 0.3333, 0.1667, 0.0731], ["N", 0.5, 0.5, 0.0731], ["N", 0.6667, 0.8333, 0.0731], ["N", 0.5, 0.0, 0.0731], ["N", 0.6667, 0.3333, 0.0731], ["N", 0.8333, 0.6667, 0.0731], ["N", 0.8333, 0.1667, 0.0731], ["Ga", 0.0, 0.5, 0.1173], ["Ga", 0.1667, 0.8333, 0.1173], ["Ga", 0.0, 0.0, 0.1173], ["Ga", 0.1667, 0.3333, 0.1173], ["Ga", 0.3333, 0.6667, 0.1173], ["Ga", 0.3333, 0.1667, 0.1173], ["Ga", 0.5, 0.5, 0.1173], ["Ga", 0.6667, 0.8333, 0.1173], ["Ga", 0.5, 0.0, 0.1173], ["Ga", 0.6667, 0.3333, 0.1173], ["Ga", 0.8333, 0.6667, 0.1173], ["Ga", 0.8333, 0.1667, 0.1173], ["N", 0.1667, 0.6667, 0.1318], ["N", 0.3333, 1.0, 0.1318], ["N", 0.1667, 0.1667, 0.1318], ["N", 0.3333, 0.5, 0.1318], ["N", 0.5, 0.8333, 0.1318], ["N", 0.5, 0.3333, 0.1318], ["N", 0.6667, 0.6667, 0.1318], ["N", 0.8333, 1.0, 0.1318], ["N", 0.6667, 0.1667, 0.1318], ["N", 0.8333, 0.5, 0.1318], ["N", 0.0, 0.8333, 0.1318], ["N", 1.0, 0.3333, 0.1318], ["Ga", 0.1667, 0.6667, 0.176], ["Ga", 0.3333, 1.0, 0.176], ["Ga", 0.1667, 0.1667, 0.176], ["Ga", 0.3333, 0.5, 0.176], ["Ga", 0.5, 0.8333, 0.176], ["Ga", 0.5, 0.3333, 0.176], ["Ga", 0.6667, 0.6667, 0.176], ["Ga", 0.8333, 1.0, 0.176], ["Ga", 0.6667, 0.1667, 0.176], ["Ga", 0.8333, 0.5, 0.176], ["Ga", 0.0, 0.8333, 0.176], ["Ga", 1.0, 0.3333, 0.176], ["N", 0.0, 0.5, 0.1904], ["N", 0.1667, 0.8333, 0.1904], ["N", 0.0, 0.0, 0.1904], ["N", 0.1667, 0.3333, 0.1904], ["N", 0.3333, 0.6667, 0.1904], ["N", 0.3333, 0.1667, 0.1904], ["N", 0.5, 0.5, 0.1904], ["N", 0.6667, 0.8333, 0.1904], ["N", 0.5, 0.0, 0.1904], ["N", 0.6667, 0.3333, 0.1904], ["N", 0.8333, 0.6667, 0.1904], ["N", 0.8333, 0.1667, 0.1904], ["Ga", 0.0, 0.5, 0.2346], ["Ga", 0.1667, 0.8333, 0.2346], ["Ga", 0.0, 0.0, 0.2346], ["Ga", 0.1667, 0.3333, 0.2346], ["Ga", 0.3333, 0.6667, 0.2346], ["Ga", 0.3333, 0.1667, 0.2346], ["Ga", 0.5, 0.5, 0.2346], ["Ga", 0.6667, 0.8333, 0.2346], ["Ga", 0.5, 0.0, 0.2346], ["Ga", 0.6667, 0.3333, 0.2346], ["Ga", 0.8333, 0.6667, 0.2346], ["Ga", 0.8333, 0.1667, 0.2346], ["N", 0.1667, 0.6667, 0.2491], ["N", 0.3333, 1.0, 0.2491], ["N", 0.1667, 0.1667, 0.2491], ["N", 0.3333, 0.5, 0.2491], ["N", 0.5, 0.8333, 0.2491], ["N", 0.5, 0.3333, 0.2491], ["N", 0.6667, 0.6667, 0.2491], ["N", 0.8333, 1.0, 0.2491], ["N", 0.6667, 0.1667, 0.2491], ["N", 0.8333, 0.5, 0.2491], ["N", 0.0, 0.8333, 0.2491], ["N", 1.0, 0.3333, 0.2491], ["H", 0.3333, 1.0, 0.2721], ["H", 0.1667, 0.1667, 0.2721], ["H", 0.3333, 0.5, 0.2721], ["H", 0.5, 0.8333, 0.2721], ["H", 0.6667, 0.6667, 0.2721], ["H", 0.6667, 0.1667, 0.2721], ["H", 0.8333, 0.5, 0.2721], ["H", 0.0, 0.8333, 0.2721], ["H", 1.0, 0.3333, 0.2721], ["O", 0.6391, 0.9191, 0.7579], ["Al", 0.3484, 0.5056, 0.6993], ["O", 0.7508, 0.2528, 0.7787], ["Al", 0.1562, 0.6064, 0.8891], ["O", 0.0121, 0.1914, 0.911], ["O", 0.3758, 0.1265, 0.7261], ["O", 0.581, 0.3395, 0.8736], ["O", 0.7134, 0.6521, 0.8536], ["O", 0.9892, 0.6885, 0.726], ["O", 0.1851, 0.3522, 0.9578], ["O", 0.2044, 0.5087, 0.7237], ["O", 0.0899, 0.3055, 0.7905], ["O", 0.7992, 0.6877, 0.7813], ["O", 0.3656, 0.061, 0.852], ["Tm", 0.6361, 0.7829, 0.8752], ["O", 0.1664, 0.8519, 0.9545], ["O", 0.3493, 0.8177, 0.8346], ["Tm", 0.1611, 0.1445, 0.7095], ["O", 0.9838, 0.9764, 0.68], ["Al", 0.5175, 0.9715, 0.7439], ["O", 0.1341, 0.023, 0.9101], ["O", 0.2493, 0.7892, 0.8903], ["O", 0.3498, 0.317, 0.8402], ["O", 0.8494, 0.9547, 0.8679], ["O", 0.4057, 0.5953, 0.8479], ["Tm", 0.8426, 0.145, 0.867], ["Al", 0.7416, 0.3331, 0.8122], ["O", 0.4689, 0.4874, 0.7791], ["O", 0.0964, 0.8138, 0.7991], ["Tm", 0.2681, 0.4861, 0.7673], ["O", 0.6586, 0.8303, 0.6731], ["O", 0.1947, 0.8515, 0.6757], ["Al", 0.2875, 0.6439, 0.8239], ["Tm", 0.2403, 0.9575, 0.764], ["O", 0.4436, 0.0866, 0.9179], ["O", 0.3914, 0.6831, 0.7888], ["Tm", 0.7976, 0.5302, 0.8719], ["O", 0.717, 0.5372, 0.9159], ["O", 0.0659, 0.972, 0.8466], ["Al", 0.3455, 0.0015, 0.6939], ["O", 0.8428, 0.5122, 0.8199], ["O", 0.5066, 0.5129, 0.6749], ["O", 0.5321, 0.9698, 0.9598], ["O", 0.5203, 0.6496, 0.9157], ["Tm", 0.7731, 0.9999, 0.7045], ["O", 0.8554, 0.1691, 0.6735], ["Tm", 0.5206, 0.3356, 0.9228], ["Al", 0.0438, 0.3928, 0.8238], ["Al", 0.682, 0.6628, 0.937], ["O", 0.3503, 0.8788, 0.7246], ["O", 0.0083, 0.5163, 0.6752], ["Al", 0.6456, 0.6871, 0.6935], ["O", 0.9903, 0.5217, 0.9592], ["O", 0.5061, 0.6349, 0.7211], ["O", 0.9221, 0.0237, 0.7995], ["O", 0.3682, 0.6612, 0.9588], ["O", 0.5079, 0.4989, 0.9577], ["O", 0.0122, 0.0572, 0.9603], ["Al", 0.9494, 0.8277, 0.7093], ["O", 0.8097, 0.6767, 0.678], ["Tm", 0.4888, 0.3147, 0.6959], ["O", 0.9754, 0.5181, 0.8993], ["Tm", 0.9774, 0.358, 0.9306], ["Tm", 0.8351, 0.0068, 0.9336], ["O", 0.6683, 0.8156, 0.9603], ["Tm", 0.8368, 0.51, 0.7003], ["Tm", 0.6303, 0.7152, 0.7629], ["O", 0.8574, 0.2888, 0.8313], ["O", 0.2613, 0.1411, 0.7831], ["O", 0.1933, 0.3416, 0.6765], ["O", 0.756, 0.1957, 0.9066], ["O", 0.0903, 0.9534, 0.7315], ["Tm", 0.0128, 0.3384, 0.6993], ["Al", 0.7217, 0.2728, 0.7409], ["O", 0.8126, 0.1705, 0.9596], ["Tm", 0.4607, 0.9651, 0.8794], ["Al", 0.2644, 0.0095, 0.9328], ["Tm", 0.5364, 0.535, 0.825], ["O", 0.7808, 0.8018, 0.7221], ["O", 0.9719, 0.1578, 0.7282], ["Al", 0.4571, 0.2398, 0.8459], ["O", 0.4919, 0.0313, 0.6736], ["O", 0.6403, 0.374, 0.7342], ["Al", 0.3505, 0.5044, 0.9371], ["O", 0.6435, 0.7738, 0.8126], ["O", 0.6319, 0.9919, 0.8499], ["Tm", 0.9511, 0.6255, 0.7795], ["O", 0.1273, 0.5446, 0.7982], ["O", 0.8157, 0.8173, 0.913], ["O", 0.34, 0.3541, 0.7245], ["O", 0.0691, 0.2716, 0.8486], ["Tm", 0.2567, 0.4031, 0.8729], ["O", 0.5915, 0.9089, 0.9087], ["O", 0.6596, 0.1104, 0.7244], ["Tm", 0.1337, 0.1535, 0.8183], ["Tm", 0.1753, 0.8579, 0.8472], ["Tm", 0.5362, 0.898, 0.8069], ["Al", 0.9781, 0.9135, 0.8851], ["Tm", 0.9683, 0.6766, 0.932], ["O", 0.8926, 0.3884, 0.7297], ["Tm", 0.8593, 0.8275, 0.8201], ["O", 0.5655, 0.304, 0.812], ["O", 0.3221, 0.3408, 0.9133], ["O", 0.4545, 0.0048, 0.7772], ["Tm", 0.4551, 0.2955, 0.7668], ["Tm", 0.1948, 0.687, 0.7028], ["O", 0.9827, 0.7522, 0.8802], ["Al", 0.1564, 0.1886, 0.9346], ["O", 0.3106, 0.1412, 0.6736], ["O", 0.2139, 0.5097, 0.9105], ["O", 0.8228, 0.6831, 0.9623], ["O", 0.6288, 0.2777, 0.9576], ["Al", 0.5172, 0.8048, 0.9416], ["O", 0.3247, 0.6358, 0.6751], ["O", 0.2995, 0.1597, 0.956], ["Al", 0.6372, 0.1359, 0.9394], ["O", 0.674, 0.3597, 0.6726], ["O", 0.1501, 0.5362, 0.8524], ["Tm", 0.8904, 0.155, 0.7725]]}, "definitions": "The barrier for holes is the channel's valence edge less the insulator's, and that for electrons is the insulator's conduction edge less the channel's. By our own rule, the glass's valence edge passes over one filled level for every 20 anions, which in oxides usually puts it 0.2 to 0.7 eV under the highest, and with nitrogen can put it further. Its conduction edge passes over up to as many empty levels that are spread over fewer than ten atoms.", "run_times": ["r²SCAN and HSE06 on the channel's crystal in our DFT code (4 atoms): 11 s on 16 vCPUs (Intel Xeon).", "melt, quench and vibrations of the glass with PET-MAD, 6 runs (105 atoms): 1,740 to 2,199 s each on 4 vCPUs (AMD EPYC).", "r²SCAN relaxation of the glass in our DFT code, 6 runs (105 atoms): 150 to 764 s each on 16 vCPUs (Intel Xeon).", "levels of the glass in our DFT code, once with HSE06 and twice with dielectric-dependent PBE0, 6 runs (105 atoms): 295 to 700 s each on 16 vCPUs (Intel Xeon).", "melt and quench of the insulator on the channel with PET-MAD, 10 runs (287 atoms): 1,107 to 1,743 s each on 16 vCPUs (AMD EPYC, Intel Xeon).", "r²SCAN relaxation of the stack in our DFT code, 10 runs (377 atoms): 542 to 1,659 s each on 16 vCPUs (Intel Xeon)."]}